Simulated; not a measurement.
{"material": "amorphous SiO₂/largely crystalline HfO₂ with an oxide layer of 50% B and 50% Sr", "family": "dipole layers between amorphous silica and largely crystalline hafnia", "design": {"dopant": "B", "codopant": "Sr", "share": 50}, "added_cations_1e14_per_cm2": {"B": 3.63, "Sr": 3.63}, "method": "Learned potentials made this structure. NEP89 quenched the two films, and PET-MAD relaxed them, and then, with every mass set to 25 u, melted the middle of the stack at 5000 K, held it at 3200 K for 4.5 ps, cooled it to 1400 K in 9 ps and then to 100 K, and relaxed it. r²SCAN at 500 eV (PAW, Γ point, dipole correction) then relaxed it for up to 12 steps, towards 0.12 eV/Å. Atoms tagged 0 stayed where the potentials put them, and those tagged 2 moved as one body. The undoped stacks' and crystalline oxides' values were calculated beforehand in the DFT code, with the same PAW files. A threshold shift is the vacuum step of a blank, which is the same stack with a layer of HfO₂, less this stack's.", "check_against_measurements": "This method missed its check: for six elements, differences between mean shifts were 0.32 V off, where 0.25 was allowed and predicting no change gives 0.44. That supports a large change's direction, and not its size. The other quantities are unchecked. No measured shift was compared for B. Measured with Sr alone, in other stacks: the most negative of five caps of unknown dose (Kirsch et al., Applied Physics Letters, 2008), whose shifts were 0.25 to 0.6 V in size (Sivasubramani et al., VLSI Symposium 2007).", "limits": "There is no silicon channel, gate metal or fixed charge, and the layer was put at the interface by hand. The potentials have no explicit long-range electrostatics. PET-MAD's energies favour large dipoles more than r²SCAN's do, so it probably exaggerates differences between layers. The slab's free faces can set its gap. The melt's height is fixed by an assumed volume for each oxide, which the added thickness mostly repeats.", "note": "This is one small glass. Its step scatters from glass to glass by 0.6 to 1.2 V, depending on the layer, so only the mean of many is a prediction. A state's shares are as the DFT code divides it among the atoms, and another division would give other shares.", "zero_of_the_shifts": "The blank only adds HfO₂ to HfO₂, which should shift nothing, yet its vacuum step lies 0.26 ± 0.05 V from that of the stack with no layer, for an unknown cause. So the zero of these shifts is unsure by about that much, and those from the blank were mostly more negative than the measured ones.", "threshold_shift_of_all_cells_V": {"mean": -0.779, "standard_error": 0.09, "cells": 127, "mean_from_the_stack_with_no_layer": -0.516}, "r2SCAN": {"vacuum_step_hafnia_less_silica_eV": -0.068, "slab_gap_eV": 4.146, "highest_filled_state_shares": {"O": 0.94, "Si": 0.0, "Hf": 0.03, "B": 0.02, "Sr": 0.01}, "lowest_empty_state_shares": {"O": 0.68, "Si": 0.27, "Hf": 0.01, "B": 0.01, "Sr": 0.03}, "threshold_shift_V": -0.666, "largest_force_left_eV_per_angstrom": 0.054, "dopants": {"B": {"effective_coordination_number": 2.97, "oxygen_bond_angstrom": 1.374, "share_of_its_oxygens_on_Si": 0.17, "share_of_its_oxygens_on_Hf": 0.83}, "Sr": {"effective_coordination_number": 5.62, "oxygen_bond_angstrom": 2.569, "share_of_its_oxygens_on_Si": 0.26, "share_of_its_oxygens_on_Hf": 0.83}}, "Si_O_Si_bridges": 45, "oxygens_on_one_Si": 6, "O_O_bonds": 0}, "structure_from_the_learned_potentials": {"cell_angstrom": [10.5, 10.5, 29.0], "elements": "O O Si O O O O O O O Si O O O Si Si O O Si Si O O Si Si O O Si O Si Si O Si Si Si Si Si O Si Si O Si O Si O O O O O Si O O O O O O Si O O O O O O O Si O O Si O O O O O O Hf Hf Hf O O O Hf O O O O O Hf O O O Hf Hf Hf O O O Hf O O O O O Hf O O O O O O O Hf O O O O Hf O Hf O O Hf Hf O O O Hf O O O O O Hf O Hf Hf Hf Hf O Hf O O O Hf O Hf O O O O B O Sr B O O B O Sr O B O Sr Sr", "tags": "101000101101001011110110100000111000111111111010111100001000001000010111221122212111221111121222212112122121221211111212211122222221111211122221111111111111111111", "positions_angstrom": [[8.423, 8.827, 10.074], [10.096, 2.97, 6.157], [1.016, 9.796, 11.284], [10.276, 7.886, 8.281], [8.275, 9.634, 7.637], [0.673, 5.413, 7.399], [7.722, 3.802, 10.604], [6.567, 9.819, 5.492], [1.207, 6.177, 9.819], [0.751, 0.79, 11.891], [7.968, 6.648, 6.506], [6.069, 6.022, 13.128], [10.433, 0.871, 7.702], [6.603, 4.826, 8.498], [6.281, 7.183, 12.025], [10.237, 1.318, 6.147], [0.044, 5.193, 14.29], [8.113, 10.373, 12.154], [7.85, 1.125, 13.142], [2.275, 5.479, 10.849], [8.426, 7.992, 5.65], [4.078, 2.082, 11.334], [4.899, 2.276, 12.783], [3.906, 7.888, 8.056], [3.43, 6.593, 11.068], [9.047, 0.356, 5.523], [1.273, 0.52, 8.533], [5.052, 3.951, 6.677], [8.095, 9.594, 6.024], [8.754, 8.41, 8.589], [6.545, 1.942, 12.652], [3.712, 8.181, 11.045], [3.319, 2.567, 9.971], [2.573, 0.771, 5.993], [4.541, 2.48, 7.128], [5.128, 10.182, 6.158], [2.462, 9.096, 11.601], [0.128, 2.228, 12.272], [8.669, 8.966, 11.647], [7.757, 7.816, 12.36], [7.311, 5.277, 9.869], [5.104, 8.294, 11.914], [1.398, 4.491, 13.768], [2.842, 4.112, 10.188], [2.489, 5.752, 17.947], [2.347, 10.496, 7.429], [7.964, 0.686, 14.687], [4.578, 6.407, 7.908], [9.303, 4.026, 10.083], [8.956, 5.658, 10.013], [6.419, 6.367, 10.621], [10.372, 3.303, 11.035], [7.896, 7.128, 8.075], [5.435, 1.147, 6.839], [3.135, 2.264, 6.331], [9.962, 4.317, 7.12], [8.225, 6.652, 14.997], [4.354, 2.448, 8.734], [2.32, 7.533, 7.818], [6.473, 6.124, 6.149], [8.878, 5.3, 6.396], [1.109, 0.936, 5.312], [4.051, 8.584, 9.514], [0.96, 6.769, 8.293], [9.624, 3.639, 8.566], [4.681, 8.892, 7.043], [5.628, 5.337, 7.3], [2.003, 1.704, 9.44], [3.78, 10.468, 5.233], [10.286, 8.882, 11.908], [2.518, 4.43, 14.906], [0.875, 9.923, 9.67], [5.682, 5.672, 21.756], [6.937, 2.17, 23.337], [8.404, 5.704, 19.287], [3.266, 2.446, 19.208], [8.405, 5.674, 21.943], [5.683, 2.17, 21.755], [5.645, 0.421, 23.712], [8.526, 2.01, 16.394], [5.643, 7.427, 23.712], [9.903, 0.432, 20.123], [7.999, 6.002, 17.349], [1.722, 5.228, 12.337], [0.39, 3.922, 23.704], [9.521, 7.422, 22.23], [1.03, 9.699, 17.788], [9.67, 7.223, 20.132], [4.24, 0.606, 19.951], [2.211, 7.892, 17.228], [4.955, 9.178, 19.537], [6.939, 9.169, 23.337], [5.256, 5.834, 17.51], [3.157, 2.173, 21.952], [5.686, 9.167, 21.754], [9.52, 3.922, 22.229], [0.391, 0.422, 23.704], [4.313, 7.356, 20.178], [8.407, 9.171, 21.944], [4.354, 3.868, 20.09], [9.119, 2.157, 12.887], [4.269, 7.425, 22.242], [7.05, 8.642, 16.871], [8.087, 7.42, 23.76], [2.832, 3.922, 23.764], [3.027, 9.071, 15.524], [5.644, 3.924, 23.712], [1.692, 3.618, 19.674], [8.084, 3.922, 23.756], [1.682, 9.171, 23.337], [9.664, 4.121, 20.201], [0.39, 7.422, 23.704], [0.411, 7.318, 16.325], [10.341, 0.793, 16.48], [5.42, 5.691, 19.549], [3.335, 6.834, 15.795], [10.494, 2.347, 19.583], [0.433, 5.666, 21.748], [8.742, 3.808, 15.648], [1.683, 5.67, 23.336], [6.939, 5.672, 23.337], [1.489, 7.675, 19.225], [9.044, 2.375, 18.293], [3.927, 8.894, 17.953], [9.52, 0.423, 22.231], [3.155, 9.175, 21.951], [2.831, 0.423, 23.767], [3.156, 5.674, 21.95], [0.43, 2.17, 21.75], [8.086, 0.421, 23.759], [4.271, 0.423, 22.243], [1.382, 1.487, 18.261], [6.523, 6.786, 16.117], [10.458, 9.013, 19.518], [3.668, 4.86, 16.493], [4.272, 3.925, 22.24], [3.799, 3.067, 17.471], [9.677, 5.699, 16.151], [6.755, 9.821, 18.933], [0.432, 9.167, 21.749], [8.403, 2.171, 21.943], [1.684, 2.172, 23.336], [2.829, 7.422, 23.765], [1.097, 5.643, 19.51], [6.966, 4.384, 19.527], [5.223, 8.091, 15.062], [10.272, 5.348, 18.124], [1.087, 2.934, 13.322], [7.563, 9.126, 18.065], [5.38, 5.05, 15.1], [5.126, 0.144, 15.801], [3.885, 8.034, 15.344], [6.898, 7.02, 19.559], [4.348, 1.442, 13.978], [5.358, 4.969, 13.747], [6.759, 1.627, 17.012], [8.34, 4.644, 13.38], [4.956, 3.942, 12.963], [0.769, 0.52, 17.434], [8.923, 9.063, 18.204], [6.848, 1.973, 19.434], [9.395, 9.08, 15.668]]}, "structure_after_r2SCAN": {"cell_angstrom": [10.5, 10.5, 29.0], "elements": "O O Si O O O O O O O Si O O O Si Si O O Si Si O O Si Si O O Si O Si Si O Si Si Si Si Si O Si Si O Si O Si O O O O O Si O O O O O O Si O O O O O O O Si O O Si O O O O O O Hf Hf Hf O O O Hf O O O O O Hf O O O Hf Hf Hf O O O Hf O O O O O Hf O O O O O O O Hf O O O O Hf O Hf O O Hf Hf O O O Hf O O O O O Hf O Hf Hf Hf Hf O Hf O O O Hf O Hf O O O O B O Sr B O O B O Sr O B O Sr Sr", "tags": "101000101101001011110110100000111000111111111010111100001000001000010111221122212111221111121222212112122121221211111212211122222221111211122221111111111111111111", "positions_angstrom": [[8.346, 8.806, 10.055], [10.096, 2.97, 6.157], [0.932, 9.763, 11.283], [10.276, 7.886, 8.281], [8.275, 9.634, 7.637], [0.673, 5.413, 7.399], [7.658, 3.752, 10.576], [6.567, 9.819, 5.492], [1.161, 6.189, 9.817], [0.644, 0.741, 11.897], [7.968, 6.648, 6.506], [5.819, 6.029, 13.126], [10.433, 0.871, 7.702], [6.603, 4.826, 8.498], [6.165, 7.151, 12.026], [10.237, 1.318, 6.147], [-0.316, 5.131, 14.216], [7.951, 10.296, 12.129], [7.664, 1.069, 13.086], [2.175, 5.465, 10.878], [8.426, 7.992, 5.65], [3.976, 2.049, 11.291], [4.754, 2.25, 12.748], [3.906, 7.888, 8.056], [3.334, 6.573, 11.14], [9.047, 0.356, 5.523], [1.273, 0.52, 8.533], [5.052, 3.951, 6.677], [8.095, 9.594, 6.024], [8.754, 8.41, 8.589], [6.4, 1.94, 12.581], [3.628, 8.159, 11.059], [3.269, 2.586, 9.94], [2.573, 0.771, 5.993], [4.541, 2.48, 7.128], [5.128, 10.182, 6.158], [2.376, 9.068, 11.603], [-0.023, 2.16, 12.268], [8.569, 8.911, 11.634], [7.664, 7.744, 12.329], [7.264, 5.249, 9.892], [5.039, 8.303, 11.88], [1.082, 4.478, 13.74], [2.782, 4.124, 10.186], [2.026, 5.746, 17.948], [2.347, 10.496, 7.429], [7.699, 0.646, 14.625], [4.578, 6.407, 7.908], [9.243, 3.985, 10.078], [8.9, 5.623, 10.038], [6.331, 6.297, 10.642], [10.281, 3.214, 11.01], [7.896, 7.128, 8.075], [5.435, 1.147, 6.839], [3.135, 2.264, 6.331], [9.962, 4.317, 7.12], [7.804, 6.653, 14.929], [4.354, 2.448, 8.734], [2.32, 7.533, 7.818], [6.473, 6.124, 6.149], [8.878, 5.3, 6.396], [1.109, 0.936, 5.312], [3.994, 8.552, 9.527], [0.96, 6.769, 8.293], [9.624, 3.639, 8.566], [4.681, 8.892, 7.043], [5.628, 5.337, 7.3], [1.965, 1.736, 9.393], [3.78, 10.468, 5.233], [10.188, 8.844, 11.866], [2.167, 4.42, 14.896], [0.858, 9.926, 9.663], [5.074, 5.692, 21.674], [6.329, 2.19, 23.256], [7.851, 5.704, 19.206], [2.71, 2.451, 19.161], [7.797, 5.694, 21.861], [5.075, 2.191, 21.674], [5.037, 0.441, 23.63], [8.046, 2.002, 16.332], [5.035, 7.447, 23.63], [9.334, 0.443, 20.039], [7.516, 6.015, 17.264], [1.512, 5.193, 12.315], [-0.218, 3.943, 23.622], [8.913, 7.442, 22.149], [0.501, 9.693, 17.732], [9.088, 7.244, 20.044], [3.658, 0.613, 19.878], [1.703, 7.876, 17.195], [4.404, 9.195, 19.476], [6.331, 9.189, 23.256], [4.793, 5.881, 17.436], [2.549, 2.193, 21.87], [5.078, 9.187, 21.672], [8.912, 3.942, 22.148], [-0.217, 0.442, 23.623], [3.736, 7.38, 20.094], [7.799, 9.191, 21.862], [3.767, 3.905, 20.024], [8.953, 2.068, 12.829], [3.661, 7.445, 22.16], [6.546, 8.67, 16.75], [7.479, 7.44, 23.679], [2.224, 3.942, 23.682], [2.482, 9.033, 15.426], [5.036, 3.945, 23.631], [1.124, 3.628, 19.609], [7.476, 3.942, 23.674], [1.074, 9.191, 23.255], [9.087, 4.132, 20.12], [-0.218, 7.442, 23.623], [-0.072, 7.3, 16.265], [9.857, 0.813, 16.434], [4.857, 5.716, 19.489], [2.824, 6.811, 15.775], [9.94, 2.36, 19.523], [-0.175, 5.686, 21.666], [8.28, 3.794, 15.554], [1.075, 5.69, 23.254], [6.331, 5.692, 23.255], [0.929, 7.666, 19.169], [8.495, 2.397, 18.225], [3.399, 8.931, 17.871], [8.912, 0.443, 22.15], [2.547, 9.195, 21.87], [2.223, 0.443, 23.685], [2.548, 5.694, 21.868], [-0.178, 2.19, 21.668], [7.478, 0.441, 23.677], [3.663, 0.443, 22.161], [0.861, 1.481, 18.234], [6.059, 6.798, 16.025], [9.9, 9.02, 19.459], [3.232, 4.872, 16.505], [3.664, 3.945, 22.158], [3.324, 3.047, 17.446], [9.207, 5.685, 16.08], [6.174, 9.83, 18.806], [-0.176, 9.188, 21.668], [7.795, 2.191, 21.861], [1.076, 2.192, 23.254], [2.221, 7.442, 23.683], [0.554, 5.641, 19.473], [6.394, 4.398, 19.427], [4.691, 8.058, 14.986], [9.768, 5.337, 18.052], [0.879, 2.898, 13.334], [7.019, 9.16, 17.957], [4.958, 5.075, 15.05], [4.604, 0.067, 15.815], [3.354, 8.001, 15.277], [6.347, 7.025, 19.49], [4.184, 1.41, 13.92], [5.072, 4.972, 13.714], [6.274, 1.582, 16.885], [7.999, 4.516, 13.308], [4.803, 3.916, 12.912], [0.259, 0.522, 17.4], [8.373, 9.105, 18.132], [6.272, 1.998, 19.319], [8.944, 9.081, 15.655]]}, "run_times": ["melt and quench of 2 cells with the learned potential PET-MAD, 64 runs (162 atoms): 2,868 to 6,389 s each on 4 vCPUs (AMD EPYC).", "r²SCAN relaxation, 128 runs (162 atoms): 114 to 1,656 s each on 16 vCPUs (AMD EPYC, Intel Xeon).", "HSE06 single point, 4 runs (162 atoms): 556 to 766 s each on 16 vCPUs (AMD EPYC, Intel Xeon)."]}